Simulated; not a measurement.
{"material": "amorphous Zn₃₃Ga₂₈Sn₂₁In₁₈ oxide", "family": "amorphous oxide semiconductors", "design": {"base": "Zn", "second": "Sn", "second_percent": 21, "third": "In", "third_percent": 18, "fourth": "Ga", "fourth_percent": 28}, "nominal_atomic_percent": {"Ga": 11.48, "In": 7.38, "O": 59.02, "Sn": 8.61, "Zn": 13.52}, "method": "One cell of this glass, which learned potentials quenched from the melt and DFT then relaxed. One cell's values scatter about the glass's. Springs kept the hot anions from pairing. So fast a quench leaves more disorder than a real glass has, and the composition may really crystallise or unmix. VASP then calculated the cells in r²SCAN+rVV10 at one k-point, without spin. A cell counts as relaxed if no force is over 0.15 eV/Å. A learned potential proposes how the ions follow a strain or a field, and directions in which it slides are pinned. That can leave one cell's modulus a fifth too high. The moduli are Voigt's averages, an upper bound. Neighbours are counted within 1.32 times the cation's usual distance to its three nearest anions, and their means are over the cations. The mean bond length averages each kind of bond's median. The formation energy is from the elements' crystals and molecules, whose runs had their own cutoff and k-meshes, with no correction. The electrons' responses are plain r²SCAN's. The spectrum is of independent electrons on a finer mesh, with the empty bands raised by HSE06's shift. Tauc's line is fitted where α is 30,000 to 200,000 per cm, and no gap is given where it ends well below the cells' lowest transitions. The index is at 633 nm, from ε∞ in a finite field, with that spectrum's dispersion.", "check_against_measurements": {"summary": "Against measurements on dense films and bulk glasses of oxides and oxynitrides, this method's mean error, and its root-mean-square error in a change, were: density 1% low and 5% (45 cases); Young's modulus 18% low and 21% (29 cases); index 1% high and 3% (34 cases); dielectric constant κ 3% low and 37% (76 cases); Tauc gap 13% low and 23% (31 cases, and 1 with no value). Over amorphous materials of all sorts, they were 1% high and 2% for 50 bond lengths, and 1% high and 13% for 53 coordination numbers. No formation energy or thermal conductivity was compared.", "properties": {"density": {"bar": "met", "least_change_taken_as_resolved": "12%"}, "Young's modulus": {"bar": "missed, with an error in a change of 21% (23% among films), against a bar of 11% and 64% for predicting no change", "least_change_taken_as_resolved": "26%"}, "refractive index": {"bar": "missed, with an error in a change of 4.1% among films, against a bar of 3.5% and 19% for predicting no change", "least_change_taken_as_resolved": "7%"}, "dielectric constant κ": {"bar": "missed, with an error in a change of 37% (45% among films), against a bar of 15% and 90% for predicting no change", "least_change_taken_as_resolved": "57%"}, "mean bond length": {"bar": "missed, with an error in a change of 2.7% among films, against a bar of 2% and 22% for predicting no change", "least_change_taken_as_resolved": "4%"}, "mean coordination number": {"bar": "missed, with an error in a change of 13% (15% among films), against a bar of 10% and 69% for predicting no change", "least_change_taken_as_resolved": "17%"}}}, "atoms_in_the_cell": {"Ga": 11, "In": 7, "O": 59, "Sn": 9, "Zn": 14}, "density_g_per_cm3": 5.823, "youngs_modulus_gpa": 98.929, "mean_coordination": 4.756, "mean_bond_length_angstrom": 2.004, "formation_energy_ev_per_atom": -1.761, "bulk_modulus_gpa": 95.878, "shear_modulus_gpa": 37.247, "failures": [], "structure_from_the_learned_potential": {"cubic_cell_side_angstrom": 10.895, "positions_angstrom": {"Ga": [[7.831, 7.152, 9.595], [3.389, 4.06, 10.274], [7.317, 7.345, 4.25], [0.358, 6.119, 7.556], [6.864, 0.657, 4.407], [1.41, 6.986, 10.082], [0.274, 4.496, 10.349], [5.239, 2.584, 8.058], [10.325, 3.413, 3.529], [3.487, 5.887, 7.854], [5.097, 6.274, 2.467]], "In": [[8.383, 4.368, 8.58], [9.254, 9.591, 3.097], [2.878, 4.021, 3.181], [5.097, 9.544, 2.85], [9.119, 9.844, 10.427], [9.053, 6.225, 1.424], [0.011, 1.079, 5.759]], "O": [[9.78, 2.738, 5.211], [8.843, 2.378, 8.163], [3.579, 2.144, 9.942], [6.764, 5.604, 1.792], [2.178, 10.235, 8.65], [1.936, 5.174, 9.812], [3.561, 3.559, 5.351], [10.427, 4.826, 8.618], [7.872, 6.284, 7.926], [1.899, 8.567, 6.401], [3.335, 1.979, 3.195], [8.723, 7.594, 3.095], [8.077, 5.392, 10.45], [1.952, 5.511, 6.873], [4.439, 7.819, 1.454], [1.996, 0.413, 5.261], [10.622, 0.269, 9.97], [7.681, 8.22, 5.859], [5.192, 4.617, 3.547], [10.601, 10.166, 4.509], [6.325, 3.176, 6.459], [10.85, 1.921, 2.657], [3.007, 9.339, 3.276], [7.991, 0.508, 5.765], [0.076, 5.989, 0.504], [6.461, 3.598, 9.171], [5.216, 9.325, 7.363], [9.97, 10.39, 1.408], [4.698, 5.306, 10.824], [10.423, 6.48, 5.98], [7.309, 0.031, 10.805], [7.982, 9.405, 8.649], [0.964, 4.395, 3.922], [2.667, 3.515, 1.104], [7.885, 2.68, 0.463], [9.135, 4.606, 2.808], [6.136, 7.731, 9.35], [5.016, 0.287, 1.6], [3.864, 4.087, 8.264], [4.453, 9.613, 10.25], [1.128, 2.136, 7.42], [3.166, 7.32, 8.957], [5.65, 7.676, 3.677], [6.168, 1.015, 8.562], [1.778, 8.306, 0.406], [3.205, 6.05, 2.831], [7.271, 10.4, 2.935], [10.272, 10.628, 7.225], [0.319, 7.585, 8.708], [8.756, 7.897, 0.08], [5.121, 0.109, 4.578], [4.889, 6.224, 6.651], [3.966, 1.565, 7.071], [2.061, 0.44, 0.897], [0.064, 2.735, 10.503], [7.27, 5.552, 4.962], [7.107, 2.17, 3.333], [0.919, 7.761, 3.498], [5.402, 2.764, 1.109]], "Sn": [[1.545, 9.395, 4.675], [3.616, 1.71, 1.138], [3.71, 1.433, 5.091], [0.171, 1.148, 0.887], [6.432, 4.281, 0.208], [6.815, 1.268, 1.498], [5.396, 4.671, 5.52], [2.46, 7.742, 2.164], [6.017, 9.985, 9.122]], "Zn": [[2.276, 3.585, 6.925], [10.615, 1.736, 8.707], [8.611, 6.435, 6.197], [7.63, 1.734, 9.599], [7.281, 4.175, 3.235], [6.173, 7.66, 7.193], [0.589, 6.134, 4.47], [2.614, 1.188, 8.45], [2.6, 9.978, 10.506], [3.382, 9.01, 7.669], [8.166, 2.358, 6.304], [0.63, 9.349, 7.841], [8.508, 9.862, 6.816], [4.556, 7.522, 10.413]]}}, "structure_relaxed_by_dft": {"cubic_cell_side_angstrom": 10.866, "positions_angstrom": {"Ga": [[7.842, 7.179, 9.538], [3.391, 4.046, 10.239], [7.278, 7.314, 4.218], [0.346, 6.138, 7.535], [6.843, 0.639, 4.407], [1.376, 6.973, 10.071], [0.282, 4.47, 10.315], [5.219, 2.558, 8.036], [10.317, 3.435, 3.545], [3.47, 5.881, 7.829], [5.06, 6.239, 2.427]], "In": [[8.369, 4.361, 8.561], [9.213, 9.549, 3.121], [2.859, 3.997, 3.163], [5.079, 9.505, 2.85], [9.12, 9.821, 10.422], [9.034, 6.201, 1.417], [10.858, 1.092, 5.724]], "O": [[9.73, 2.755, 5.205], [8.82, 2.376, 8.141], [3.597, 2.123, 9.907], [6.754, 5.582, 1.795], [2.174, 10.217, 8.611], [1.939, 5.163, 9.77], [3.537, 3.548, 5.351], [10.404, 4.823, 8.585], [7.833, 6.257, 7.879], [1.893, 8.543, 6.387], [3.372, 1.972, 3.183], [8.688, 7.563, 3.067], [8.068, 5.388, 10.415], [1.936, 5.526, 6.818], [4.415, 7.81, 1.439], [1.978, 0.436, 5.224], [10.671, 0.212, 9.981], [7.672, 8.189, 5.824], [5.141, 4.583, 3.519], [10.566, 10.146, 4.512], [6.286, 3.141, 6.417], [0.1, 1.969, 2.693], [2.995, 9.328, 3.262], [8.016, 0.485, 5.733], [0.093, 5.973, 0.507], [6.444, 3.586, 9.144], [5.221, 9.292, 7.326], [9.788, 10.527, 1.462], [4.694, 5.296, 10.819], [10.394, 6.535, 5.961], [7.284, 0.009, 10.75], [8.001, 9.305, 8.639], [0.989, 4.393, 3.975], [2.648, 3.496, 1.088], [7.893, 2.656, 0.469], [9.116, 4.574, 2.77], [6.115, 7.709, 9.34], [5.015, 0.27, 1.585], [3.852, 4.076, 8.234], [4.433, 9.612, 10.202], [1.108, 2.136, 7.395], [3.139, 7.315, 8.936], [5.593, 7.624, 3.677], [6.187, 0.992, 8.5], [1.737, 8.319, 0.41], [3.16, 6.027, 2.792], [7.225, 10.336, 2.937], [10.237, 10.653, 7.243], [0.279, 7.593, 8.705], [8.752, 7.883, 0.106], [5.099, 0.092, 4.582], [4.873, 6.207, 6.621], [3.955, 1.525, 7.057], [2.055, 0.442, 0.921], [0.023, 2.712, 10.467], [7.233, 5.51, 4.932], [7.097, 2.147, 3.324], [0.905, 7.759, 3.492], [5.409, 2.746, 1.096]], "Sn": [[1.545, 9.384, 4.667], [3.625, 1.695, 1.138], [3.704, 1.431, 5.082], [0.177, 1.176, 0.916], [6.434, 4.267, 0.21], [6.818, 1.236, 1.492], [5.357, 4.647, 5.493], [2.437, 7.735, 2.152], [6.015, 9.943, 9.09]], "Zn": [[2.219, 3.593, 6.895], [10.565, 1.64, 8.668], [8.588, 6.367, 6.145], [7.618, 1.725, 9.57], [7.266, 4.141, 3.235], [6.17, 7.617, 7.157], [0.695, 6.143, 4.537], [2.588, 1.201, 8.426], [2.577, 9.974, 10.473], [3.382, 9.0, 7.646], [8.122, 2.345, 6.292], [0.617, 9.344, 7.836], [8.505, 9.805, 6.796], [4.528, 7.512, 10.378]]}}, "run_times": ["melt and quench on the learned potential PET-MAD-S 1.6 (with VASP's single points, to correct its pressure), 6 runs (98 to 102 atoms): 2,276 to 6,363 s each on 16 vCPUs (AMD EPYC, Intel Xeon).", "r²SCAN+rVV10 relaxation in VASP, 6 runs (98 to 102 atoms): 1,214 to 7,614 s each on 16 vCPUs (AMD EPYC, Intel Xeon).", "r²SCAN response to a field in VASP, 4 runs (98 to 102 atoms): 1,781 to 3,931 s each on 16 vCPUs (AMD EPYC, Intel Xeon).", "r²SCAN+rVV10 force constants in VASP, 4 runs (98 to 102 atoms): 1,421 to 2,606 s each on 16 vCPUs (Intel Xeon).", "r²SCAN+rVV10 elastic constants in VASP, 6 runs (98 to 102 atoms): 2,376 to 11,167 s each on 16 vCPUs (AMD EPYC, Intel Xeon).", "HSE06 levels in VASP, 4 runs (98 to 102 atoms): 326 to 735 s each on 16 vCPUs (AMD EPYC, Intel Xeon).", "r²SCAN optical spectrum in VASP, 4 runs (98 to 102 atoms): 1,872 to 5,236 s each on 16 vCPUs (AMD EPYC, Intel Xeon)."]}